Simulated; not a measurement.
{"formula": "Ba2InNbO6", "space_group": "Fm-3m", "property": "electronic permittivity and Born charges", "method": {"name": "HSE06 perturbation theory, with the ions held, on the structure from r²SCAN", "program": "dft", "known_error": "In our tests of HSE06 on 19 crystals without moments, the electronic permittivity was typically 2% from the measured one, and at worst 35% too low."}, "notes": ["The indices and the reflectance, at normal incidence, hold well below the gap and above the vibrations, and the polarisability is by Clausius and Mossotti's relation.", "Tensors have x along a and y in the plane of a and b, and a Born tensor is that of the atom at its site's listed position, with a row for each direction of the field.", "The structure's stability wasn't tested in HSE06.", "The remaining notes are on the crystal's structure and ground state.", "In a wide-gap oxide of Ti, V, Nb, Ta, Mo or W, the gap in r²SCAN is typically 0 to 15% below the measured edge of absorption, by our tests."], "structure": {"cell": {"a": 8.307}, "sites": [["Ba", "8c", 0.25, 0.25, 0.25], ["In", "4a", 0, 0, 0], ["Nb", "4b", 0.5, 0.5, 0.5], ["O", "24e", 0.2603, 0, 0]], "relaxed_in": "r²SCAN", "starting_structure": "a calculated one from the Materials Project"}, "values": {"electronic_permittivity": 4.31, "refractive_index": 2.08, "principal_refractive_indices": [2.076, 2.076, 2.076], "birefringence": 0.0, "reflectance_below_the_gap": 0.122, "electronic_polarisability_Å3_per_formula_unit": 17.9, "electronic_permittivity_tensor": [[4.31, 0, 0], [0, 4.31, 0], [0, 0, 4.31]], "born_charges_e": [{"site": "Ba", "mean": 2.76}, {"site": "In", "mean": 4.22}, {"site": "Nb", "mean": 6.65}, {"site": "O", "mean": -2.73, "tensor": [[-4.29, 0, 0], [0, -1.96, 0], [0, 0, -1.96]]}]}, "ground_state": {"method": "r²SCAN", "program": "dft", "energy_above_hull_meV_per_atom": 0, "magnetic_order": "none"}, "run_times": {"this_property": ["HSE06 single point (10 atoms, 16 k-points): 6 s on 16 vCPUs (AMD EPYC).", "HSE06 DFPT permittivity and Born charges with their ground state (10 atoms, 16 k-points, 32-point k-mesh for the field's response in a reduced basis, 2×2×2 k-mesh for the exact exchange in that response): 4.2 min on 16 vCPUs (AMD EPYC).", "Together these used 69 vCPU-minutes."]}}